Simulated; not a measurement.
{"formula": "CaTiO3", "space_group": "I4/mcm", "property": "phonon-limited carrier mobility", "of": {"carriers": "electrons"}, "method": {"name": "An attempt at the iterated Boltzmann equation with all phonons and electron–phonon matrix elements in PBEsol at the structure given, dipoles and quadrupoles included, on bands that our own script fitted to HSE06's, with spin–orbit coupling in the bands but not in the permittivities", "program": "ABINIT 10.8.3, and our DFT code for HSE06's bands", "known_error": "In our tests it found imaginary phonons in several crystals that exist at 300 K, among them halides of silver and thallium, and cubic perovskites."}, "notes": ["In an oxide whose conduction band is made of d states, as this one's may be, the electrons drag a distortion of the lattice along. This calculation leaves that out, and gave two such oxides five and eight times their measured mobilities.", "The remaining notes are on the crystal's structure and ground state.", "The gap in r²SCAN is typically 20 to 30% too narrow, by our tests."], "caution": "Some of these results are doubtful; see the notes after them.", "values": {"drift_mobility_300K_cm2_per_V_s": null}, "structure": {"cell": {"a": 5.362, "c": 7.778}, "sites": [["Ca", "4b", 0, 0.5, 0.25], ["Ti", "4c", 0, 0, 0], ["O", "4a", 0, 0, 0.25], ["O", "8h", 0.1914, 0.6914, 0]], "relaxed_in": "r²SCAN", "starting_structure": "a calculated one from the Materials Project"}, "ground_state": {"method": "r²SCAN", "program": "our DFT code", "energy_above_hull_meV_per_atom": 18, "magnetic_order": "none"}, "notes_on_the_results": {"notes": ["No value is given, since the crystal has imaginary phonons in PBEsol at this structure, which wasn't relaxed in PBEsol. The crystal may distort, or be held by its atoms' own motion, or PBEsol may be wrong at this structure.", "The run's numbers follow all the same, and may be far off. Its mobility at 300 K came out at 27 cm²/(V s) as a mean over directions, with 18 in the basal plane and 46 along c. The imaginary phonons, which reach about 14i meV, are left out of the scattering. Real phonons near zero energy scatter too strongly, since nothing here stiffens them as the atoms' own motion would at 300 K.", "Of the electrons, 29% lie in one valley at Γ and 71% in four valleys near k = (0.17, 0.17, 0) in the cell's reciprocal vectors (15 meV further from the gap). HSE06 can misplace one valley against another by 0.1 eV, which could change the mobility severalfold. The band nearest the gap holds 94% of the electrons, and the next bands hold the rest. The valleys' places and number are PBEsol's.", "Averaged over the electrons at 300 K, their conductivity mass is 0.86 mₑ as a mean over directions and their density-of-states mass, for all the valleys together, 2.95 mₑ. The mobility and that conductivity mass imply that they lose their momentum every 13 fs.", "With PBEsol's gap widened by 1.47 eV, as much as HSE06 widens it, and without spin–orbit coupling, the electronic permittivity is 5.2 as a mean over directions. The highest phonon has 105 meV.", "With a third as many wavevectors for the carriers, the mobility is 8% higher.", "The remaining notes are on the crystal's structure and ground state.", "The crystal lies 18 meV per atom above another structure of this formula, a measured one (COD 1567488) in space group Pnma."]}, "run_times": {"this_property": ["ABINIT, PBEsol search for band valleys with its ground state (10 atoms, bands with spin–orbit coupling): 51 min on 32 vCPUs (AMD EPYC).", "ABINIT, PBEsol DFPT electron–phonon coupling with its ground state and iterative Boltzmann mobilities, completed despite an imaginary phonon (10 atoms, 3×3×3 q-mesh, k-meshes up to 22×22×22 near the band edge, bands with spin–orbit coupling): 3.6 h on 60 vCPUs (AMD EPYC)."]}}